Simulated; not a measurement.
{"formula": "YbAgGe", "space_group": "P-62m", "property": "optical response and colour of a metal", "method": {"name": "r²SCAN", "program": "dft", "known_error": "In our tests on 21 metals, its reflectance near 633 nm missed the measured one by 4 percentage points in the median, but by 19 to 28 in copper, TiN and AuAl₂, and in an earlier test by 38 in VN."}, "notes": ["The spectrum is that of independent particles, without local fields or spin–orbit coupling. The free electrons' damping isn't calculated, but taken as 0.1 eV. The transitions between bands are smeared by 0.1 eV, and their lifetimes, which would smooth peaks and dips, are left out.", "A reflectance is a flat surface's at normal incidence, and the colour is that of its mirror reflection in daylight. They and ε are means over polarisations. The film is free-standing and has that mean ε, and the sunlight is AM1.5G. The sphere is far smaller than the wavelength, and a value for a range is a mean over photon energy. The dip is the lowest clear local minimum from 390 to 750 nm, and its place is only rough.", "r²SCAN puts the filled d bands of Ag too high, so any transitions from them begin too low, in a true metal by some tenths of an eV. These are the figures of the magnetic order that is given, and can change much with that order. The plasma energy and colour can be far off if the moments are false. Correlation, which makes the electrons of a narrow f band heavier, is left out, so the real plasma energies are probably lower. r²SCAN misplaces the f levels of Yb, so the transitions from or to them are unreliable.", "The lowest plasmon is taken as the first energy at which ε₁ rises through zero with an ε₂ under 2, or under 5 if that zero is sharp. The strongest peak of energy loss can lie far higher. Over 8 eV ε₁ often grazes zero, so the plasmon can be many eV wide, and another zero could have counted. Its energy hasn't been tested against measurement.", "The remaining notes are on the crystal's structure and ground state.", "r²SCAN binds trivalent Yb too weakly, by about 0.6 eV for each Yb atom beyond its usual error, and divalent YbCl₂ by 0.4, in our tests against measurement. It also puts Yb's filled 4f levels too high, which narrows the gap of a compound of divalent Yb or closes it."], "caution": "The crystal's structure or ground state is in some doubt; see the notes after the results.", "structure": {"cell": {"a": 7.108, "c": 4.239}, "sites": [["Yb", "3f", 0.4215, 0, 0], ["Ag", "3g", 0.7535, 0, 0.5], ["Ge", "1a", 0, 0, 0], ["Ge", "2d", "1/3", "2/3", 0.5]], "relaxed_in": "r²SCAN", "starting_structure": "a measured one from the Crystallography Open Database"}, "values": {"unscreened_plasma_energy_of_free_electrons_eV": 2.84, "least_unscreened_plasma_energy_over_polarisations_eV": 2.5, "polarisation_of_plasmon_and_onset": "along c", "lowest_plasmon_eV": 14.27, "interband_onset_eV": null, "reflectance_percent": {"450 nm": 45, "550 nm": 43, "633 nm": 44, "650 nm": 43}, "permittivity_at_633_nm": {"ε1": 7.4, "ε2": 15}, "dip_in_reflectance": {"wavelength_nm": 750, "reflectance_percent": 38}, "interband_ε2": {"0.5 eV": 37, "0.75 eV": 26, "1 eV": 17, "1.25 eV": 11, "1.5 eV": 11, "2 eV": 15, "3 eV": 14, "5 eV": 7.2}, "colour_CIELAB": {"L*": 72, "a*": 1, "b*": -1, "C*": 2}, "sunlight_absorbed_by_an_opaque_piece_percent": 52, "daylight_through_a_10_nm_film_percent": 30, "width_of_hyperbolic_range_eV": 0.0, "absorption_of_a_small_sphere_in_water_um2_per_um3": {"400 to 700 nm": 14, "700 to 1350 nm": 8.7}, "mean_interband_ε2_from_800_to_2500_nm": 19}, "ground_state": {"method": "r²SCAN", "program": "dft", "energy_above_hull_meV_per_atom": 0, "magnetic_order": "ferromagnetic", "kind_of_order_is_decided_in_this_method": false}, "notes_on_the_results": {"notes": ["The DFT code found the electrons' ground state again for the spectrum, with its own PAW datasets, at the structure that an earlier build had relaxed. Its warning of lost_moment is only that some moments ended smaller than they began. We checked that they keep the ground state's order, and roughly its sizes. The spectrum's ε₁ includes, at each photon energy, the part from the empty bands above those that are summed, and from the atoms' cores where their datasets allow that.", "The free electrons' plasma energy is 2.84 eV (2.5 across c and 3.4 along c). The plasmon is given for light polarised along c, where the crystal conducts best. That polarisation's ε₁ first rises through zero at 1.53 eV, but with an ε₂ of 11 that is too damped to count as a plasmon. The lowest zero that is sharp, or has little loss, is the plasmon at 14.27 eV.", "Up to 8 eV, the mean ε₂ of the transitions between bands has a local peak of 16 at 2.8 eV. For light polarised along c, the ε₂ of the transitions between bands is already over 1 at 0.3 eV, the lowest energy that is looked at, so no onset is given. A clear window, in which it stays under 1 just above the plasmon, is looked for only where the plasmon lies under 5 eV.", "At 633 nm, depending on the polarisation, it reflects 45% across c and 42% along c, a contrast of 2 points by the unrounded values.", "Between 0.5 and 5 eV, a small sphere of it in water absorbs with its most prominent peak at 1.24 eV, where its cross-section for each volume is 11 μm² per μm³ and ε is 0.12 + 9.9i for the polarisation that absorbs most. By 5 eV that cross-section has risen further, to 72. The sphere's plasmon needs ε₁ near −3.5 and a small ε₂.", "From 3.24 eV to 3.76 eV, ε₁ is negative for one polarisation and positive for another, and that is the widest of several such stretches. But to count as hyperbolic it has to be larger in size than ε₂ in both, and no such range is 0.05 eV wide. Within that stretch it comes nearest at 3.57 eV, where ε is −2.8 + 13i across c and 2.6 + 13i along c.", "The remaining notes are on the crystal's structure and ground state.", "The magnetic order is undecided, since the lowest states are too close to rank with confidence. DFT often gives a metal weak moments that the real one lacks, so this one's may not be real.", "Spin–orbit coupling takes the ground state's largest spin moment from 0.39 to 0.24 μB."]}, "run_times": {"this_property": ["r²SCAN single point with independent-particle optics (9 atoms, 576 k-points, 70 empty bands, k·p interpolation between the k-points, spin-polarised): 62 s on 16 vCPUs (Intel Xeon)."]}}